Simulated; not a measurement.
{"formula": "Hg2OsCl8", "space_group": "C2/m", "property": "Mössbauer parameters", "of": {"nucleus": "189Os"}, "method": {"name": "r²SCAN+rVV10", "program": "dft", "known_error": "These runs use the DFT code's usual PAW data, as the ground state did."}, "notes": ["The parameters are for atoms at rest. Velocities are for the γ ray of 36.2 keV. The coupling is eQVzz, for the ground level's tabulated quadrupole moment Q of +860 mb (Stone, IAEA, INDC(NDS)-0833, 2021).", "The hyperfine field rests on the calculated magnetic order, leaves out its orbital and dipolar parts, which can be as large, and isn't given as a value. It has hardly been tested at this nucleus, and may be several times off.", "The isomer shift is against a source of ¹⁸⁹Ir, from the density at the nucleus by a straight line that is fitted to the measured shifts of 5 sites. So few sites, none of them in an alloy, make the known error itself unsure, and three of them are complex ions, which we calculated in salts of our own choice. We haven't compared this nucleus's calculated couplings with measured ones.", "Spin–orbit coupling is left out, which can move the gradients at and beside Hg and Os. In our tests it moved some heavy elements' by next to nothing, and Bi's in Bi₂Se₃ by over half.", "The gradients are those of the magnetic state, whose order, uneven filling of the orbitals or slight distortion can give a site a gradient or an asymmetry that the structure's symmetry forbids.", "The gradient at Os depends on how its open d shell is filled, which spin–orbit coupling, left out here, can change. In our tests on four salts of Fe with nearly degenerate d orbitals, the splittings were mostly 1.6 to 3 times too large.", "The remaining notes are on the crystal's structure and ground state.", "Without a U, the gap in r²SCAN+rVV10 of a compound with moments on an open d shell can be several times too narrow.", "With spin–orbit coupling a gap in r²SCAN+rVV10 is usually too narrow, so it needn't be nearer the real one than the gap without.", "The magnetic orders were compared without spin–orbit coupling, which is strong on Os, and can change which is lowest.", "r²SCAN+rVV10 can choose the wrong magnetic order, or give one to a crystal that really has none."], "caution": "The crystal's structure or ground state is in some doubt; see the notes after the results.", "structure": {"cell": {"a": 11.342, "b": 8.893, "c": 6.574, "beta": 116.73}, "sites": [["Hg", "4i", 0.3386, 0, 0.4965], ["Os", "2a", 0, 0, 0], ["Cl", "4i", 0.1108, 0, 0.7847], ["Cl", "4i", 0.5557, 0, 0.8059], ["Cl", "8j", 0.1486, 0.1796, 0.2418]], "relaxed_in": "r²SCAN+rVV10", "starting_structure": "a calculated one from the Alexandria database"}, "values": {"sites": {"Os": {"isomer_shift_mm_per_s": 0.83, "quadrupole_coupling_mm_per_s": 6.05, "Vzz_1e21_V_per_m2": 8.5, "asymmetry": 0.28, "Vzz_axis": "towards a neighbouring Cl", "contact_hyperfine_field_T": null}}}, "ground_state": {"method": "r²SCAN+rVV10", "program": "dft", "energy_above_hull_meV_per_atom": 50, "magnetic_order": "antiferromagnetic"}, "notes_on_the_results": {"notes": ["At Os the calculation gives a contact hyperfine field of size 53.2 T.", "By Löwdin's projections in the DFT code, Os's d orbitals hold 6.38 electrons, and dxy + dx²−y² − (dxz + dyz)/2 − dz² is +0.45, with z along the axis of Vzz. These counts move charge from anions to cations, so they compare only between sites with like neighbours, and to about 0.03 electron. A positive imbalance makes Vzz more positive, but uneven p orbitals, which aren't counted, often outweigh it.", "The remaining notes are on the crystal's structure and ground state.", "The crystal's relaxation moved far from the starting structure.", "By the formula's charges, its Os has four 5d electrons, and in an octahedron spin–orbit coupling usually leaves such an ion with no moment (J = 0). So the real crystal may well have no moments on Os, and no order of them. In our tests K₂OsBr₆ and Ba₂YIrO₆ kept their moments even with the coupling, though both are really non-magnetic (Warzanowski et al., doi:10.1103/PhysRevB.108.125120, 2023; and Hammerath et al., arXiv:1707.06027, 2017)."]}, "run_times": {"this_property": ["r²SCAN+rVV10 single point with electric field gradients (22 atoms, 72 k-points, spin-polarised): 40 s on 16 vCPUs (Intel Xeon).", "r²SCAN+rVV10 single point (22 atoms, 72 k-points, spin-polarised): 74 s on 16 vCPUs (Intel Xeon).", "Together these used 30 vCPU-minutes."]}}